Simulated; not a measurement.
{"formula": "Hf6BSb2", "space_group": "P-62m", "property": "Mössbauer parameters", "of": {"nucleus": "121Sb"}, "method": {"name": "r²SCAN", "program": "dft", "known_error": "In our tests its isomer shifts missed 16 measured ones by 0.5 mm/s on average, and its quadrupole couplings missed 83 measured ones of various elements, three of them Sb's, by 10% in the median."}, "notes": ["The parameters are for atoms at rest. Velocities are for the γ ray of 37.13 keV. The coupling is eQVzz, for the ground level's tabulated quadrupole moment Q of −543 mb (Stone, IAEA, INDC(NDS)-0833, 2021).", "The isomer shift is against InSb, from the density at the nucleus by a straight line that is fitted to the measured shifts of 16 sites. In our tests that line put InSb itself at +0.47 mm/s, and not at zero. How well it ranks similar crystals hasn't been tested.", "Spin–orbit coupling is left out, which can move the gradients at and beside Hf and Sb. In our tests it moved some heavy elements' by next to nothing, and Bi's in Bi₂Se₃ by over half."], "structure": {"cell": {"a": 7.457, "c": 3.683}, "sites": [["Hf", "3f", 0.3919, 0, 0], ["Hf", "3g", 0.7692, 0, 0.5], ["B", "1a", 0, 0, 0], ["Sb", "2d", "1/3", "2/3", 0.5]], "relaxed_in": "r²SCAN", "starting_structure": "a guess, made by putting other elements into another crystal's structure, and relaxing or resizing it with learned potentials"}, "values": {"sites": {"Sb": {"isomer_shift_mm_per_s": 2.52, "quadrupole_coupling_mm_per_s": 0.68, "Vzz_1e21_V_per_m2": -1.56, "asymmetry": 0, "Vzz_axis": "along c"}}}, "ground_state": {"method": "r²SCAN", "program": "dft", "energy_above_hull_meV_per_atom": 0, "magnetic_order": "none"}, "notes_on_the_results": {"notes": ["By Löwdin's projections, Sb's valence shell holds 1.39 s and 3.66 p electrons, of which the p orbital along the axis of Vzz holds 1.21 electrons, and the two across it 1.22 each on average. These counts move charge from anions to cations, so they compare only between sites with like neighbours, and to about 0.03 electron. In our tests an imbalance of under 0.2 electron followed the gradient poorly. In a few test crystals an s electron was worth about −19 mm/s of shift, and a p electron +1."]}, "run_times": {"this_property": ["r²SCAN single point with electric field gradients (9 atoms, 2,662 k-points): 73 s on 16 vCPUs (Intel Xeon).", "r²SCAN single point with electric field gradients (9 atoms, 1,377 k-points): 66 s on 4 vCPUs (Intel Xeon).", "r²SCAN single point (9 atoms, 686 k-points): 75 s on 4 vCPUs (Intel Xeon).", "Together these used 29 vCPU-minutes."]}}